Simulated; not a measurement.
{"formula": "C13H13N3OS", "space_group": "P2_1", "property": "electric field gradients and quadrupole couplings", "method": {"name": "r²SCAN+rVV10", "program": "dft", "known_error": "In our tests on 74 crystals, 83 quadrupole couplings of various elements lay typically 10% from the measured ones, and within 25% four times in five, though small ones can be far off."}, "notes": ["The gradients are for atoms at rest. Vzz is the tensor's principal value of largest size. A coupling is the size of eQVzz/h, for the isotope's tabulated quadrupole moment Q (Stone, IAEA, INDC(NDS)-0833, 2021). A site's number counts its element's sites in the structure's order.", "Our tests had no ²H, and no ¹⁴N in a molecule. Where water or a CH₃, NH₃ or NH₄ group turns, a measured coupling is an average, and can be far smaller.", "The remaining notes are on the crystal's structure and ground state.", "In a crystal of molecules, the gap in r²SCAN+rVV10 was typically 35 to 45% narrower than by G₀W₀ in our tests."], "caution": "Some of these results are doubtful; see the notes after them.", "values": {"sites": {"C1": {"Vzz_1e21_V_per_m2": 2.93, "asymmetry": 0.11}, "C2": {"Vzz_1e21_V_per_m2": 2.73, "asymmetry": 0.41}, "C3": {"Vzz_1e21_V_per_m2": 3.36, "asymmetry": 0.08}, "C4": {"Vzz_1e21_V_per_m2": 2.43, "asymmetry": 0.13}, "C5": {"Vzz_1e21_V_per_m2": 3.09, "asymmetry": 0.21}, "C6": {"Vzz_1e21_V_per_m2": 2.49, "asymmetry": 0.3}, "C7": {"Vzz_1e21_V_per_m2": 2.67, "asymmetry": 0.26}, "C8": {"Vzz_1e21_V_per_m2": 2.1, "asymmetry": 0.45}, "C9": {"Vzz_1e21_V_per_m2": 3.38, "asymmetry": 0.11}, "C10": {"Vzz_1e21_V_per_m2": 1.04, "asymmetry": 0.41}, "C11": {"Vzz_1e21_V_per_m2": -3.47, "asymmetry": 0.12}, "C12": {"Vzz_1e21_V_per_m2": 2.74, "asymmetry": 0.68}, "C13": {"Vzz_1e21_V_per_m2": 2.23, "asymmetry": 0.81}, "H1": {"Vzz_1e21_V_per_m2": 2.92, "asymmetry": 0.07, "isotope": "2H", "quadrupole_coupling_size_MHz": 0.202, "highest_NQR_line_MHz": 0.155}, "H2": {"Vzz_1e21_V_per_m2": 2.87, "asymmetry": 0.07, "isotope": "2H", "quadrupole_coupling_size_MHz": 0.198, "highest_NQR_line_MHz": 0.152}, "H3": {"Vzz_1e21_V_per_m2": 2.79, "asymmetry": 0.07, "isotope": "2H", "quadrupole_coupling_size_MHz": 0.192, "highest_NQR_line_MHz": 0.148}, "H4": {"Vzz_1e21_V_per_m2": 2.82, "asymmetry": 0.07, "isotope": "2H", "quadrupole_coupling_size_MHz": 0.195, "highest_NQR_line_MHz": 0.15}, "H5": {"Vzz_1e21_V_per_m2": 2.71, "asymmetry": 0.08, "isotope": "2H", "quadrupole_coupling_size_MHz": 0.187, "highest_NQR_line_MHz": 0.144}, "H6": {"Vzz_1e21_V_per_m2": 2.84, "asymmetry": 0.09, "isotope": "2H", "quadrupole_coupling_size_MHz": 0.196, "highest_NQR_line_MHz": 0.152}, "H7": {"Vzz_1e21_V_per_m2": 2.91, "asymmetry": 0.08, "isotope": "2H", "quadrupole_coupling_size_MHz": 0.201, "highest_NQR_line_MHz": 0.155}, "H8": {"Vzz_1e21_V_per_m2": 2.75, "asymmetry": 0.09, "isotope": "2H", "quadrupole_coupling_size_MHz": 0.19, "highest_NQR_line_MHz": 0.147}, "H9": {"Vzz_1e21_V_per_m2": 2.71, "asymmetry": 0.08, "isotope": "2H", "quadrupole_coupling_size_MHz": 0.187, "highest_NQR_line_MHz": 0.144}, "H10": {"Vzz_1e21_V_per_m2": 2.62, "asymmetry": 0.12, "isotope": "2H", "quadrupole_coupling_size_MHz": 0.181, "highest_NQR_line_MHz": 0.141}, "H11": {"Vzz_1e21_V_per_m2": 3.69, "asymmetry": 0.17, "isotope": "2H", "quadrupole_coupling_size_MHz": 0.255, "highest_NQR_line_MHz": 0.203}, "H12": {"Vzz_1e21_V_per_m2": 2.92, "asymmetry": 0.21, "isotope": "2H", "quadrupole_coupling_size_MHz": 0.202, "highest_NQR_line_MHz": 0.162}, "H13": {"Vzz_1e21_V_per_m2": 3.04, "asymmetry": 0.22, "isotope": "2H", "quadrupole_coupling_size_MHz": 0.21, "highest_NQR_line_MHz": 0.169}, "O": {"Vzz_1e21_V_per_m2": 13.7, "asymmetry": 0.59, "isotope": "17O", "quadrupole_coupling_size_MHz": 8.47, "highest_NQR_line_MHz": 2.4}, "N1": {"Vzz_1e21_V_per_m2": -8.61, "asymmetry": 0.16, "Vzz_axis": "at 88° to the line to its nearest atom, an H", "isotope": "14N", "quadrupole_coupling_size_MHz": 4.26, "highest_NQR_line_MHz": 3.36}, "N2": {"Vzz_1e21_V_per_m2": -8.68, "asymmetry": 0.72, "Vzz_axis": "at 41° to its shortest bond (to C)", "isotope": "14N", "quadrupole_coupling_size_MHz": 4.29, "highest_NQR_line_MHz": 3.99}, "N3": {"Vzz_1e21_V_per_m2": -9.53, "asymmetry": 0.6, "Vzz_axis": "at 89° to the line to its nearest atom, an H", "isotope": "14N", "quadrupole_coupling_size_MHz": 4.71, "highest_NQR_line_MHz": 4.24}, "S": {"Vzz_1e21_V_per_m2": 21.1, "asymmetry": 0.63, "isotope": "33S", "quadrupole_coupling_size_MHz": 35.5, "highest_NQR_line_MHz": 18.9}}}, "structure": {"cell": {"a": 9.031, "b": 5.103, "c": 12.437, "beta": 91.88}, "sites": [["C", "2a", 0.0224, 0, 0.178], ["C", "2a", 0.0079, 0.4744, 0.7151], ["C", "2a", 0.048, 0.3314, 0.8971], ["C", "2a", 0.1063, 0.2799, 0.6796], ["C", "2a", 0.1346, 0.2521, 0.5691], ["C", "2a", 0.146, 0.1421, 0.8654], ["C", "2a", 0.1782, 0.1087, 0.7557], ["C", "2a", 0.2307, 0.0658, 0.5338], ["C", "2a", 0.266, 0.4737, 0.3147], ["C", "2a", 0.2791, 0.9139, 0.718], ["C", "2a", 0.3039, 0.8978, 0.6075], ["C", "2a", 0.3514, 0.7381, 0.7927], ["C", "2a", 0.4017, 0.7107, 0.1781], ["H", "2a", 0.042, 0.1047, 0.3446], ["H", "2a", 0.0253, 0.3516, 0.9817], ["H", "2a", 0.0993, 0.1481, 0.1514], ["H", "2a", 0.0777, 0.3825, 0.5125], ["H", "2a", 0.1558, 0.5112, 0.2793], ["H", "2a", 0.198, 0.0188, 0.9267], ["H", "2a", 0.2534, 0.0421, 0.4494], ["H", "2a", 0.2635, 0.4839, 0.4019], ["H", "2a", 0.3013, 0.2784, 0.2899], ["H", "2a", 0.3306, 0.7563, 0.878], ["H", "2a", 0.4302, 0.7656, 0.3382], ["H", "2a", 0.4358, 0.6136, 0.6269], ["H", "2a", 0.4751, 0.4421, 0.9201], ["O", "2a", 0.3979, 0.7228, 0.5661], ["N", "2a", 0.3691, 0.6712, 0.2809], ["N", "2a", 0.4403, 0.5548, 0.7619], ["N", "2a", 0.4998, 0.9036, 0.1581], ["S", "2a", 0.3254, 0.5344, 0.0759]], "relaxed_in": "r²SCAN+rVV10", "starting_structure": "a measured one from the Crystallography Open Database"}, "ground_state": {"method": "r²SCAN+rVV10", "program": "dft", "energy_above_hull_meV_per_atom": 206, "magnetic_order": "none"}, "notes_on_the_results": {"notes": ["By Löwdin's projections, N1's p orbital along the axis of Vzz holds 1.62 electrons, and the two across it 1.22 each on average; N2's p orbital along the axis of Vzz holds 1.52 electrons, and the two across it 1.14 each on average; N3's p orbital along the axis of Vzz holds 1.58 electrons, and the two across it 1.17 each on average. These counts move charge from anions to cations, so they compare only between sites with like neighbours, and to about 0.03 electron. In our tests such counts followed large changes of a gradient, but not always those of about 10%.", "Where the asymmetry is near 1, Vzz's sign and axis say little."]}, "run_times": {"this_property": ["r²SCAN+rVV10 single point with electric field gradients (62 atoms, 72 k-points): 45 s on 16 vCPUs (Intel Xeon).", "r²SCAN+rVV10 single point (62 atoms, 72 k-points): 38 s on 16 vCPUs (AMD EPYC).", "Together these used 22 vCPU-minutes."]}}